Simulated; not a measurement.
{"formula": "C7H2NBr2Cl", "space_group": "P2_1/m", "property": "phonon spectrum", "method": {"name": "harmonic phonons by finite displacements in r²SCAN+rVV10", "program": "The DFT code for the forces and phonopy 4.13 for the interpolation, with our own scripts for the force constants and sums", "known_error": "In our tests of r²SCAN on insulators without moments, the highest optical frequency at Γ, without any longitudinal shift, was typically 1.3% from the measured one (91 crystals) and the entropy at 298 K 1.2% (62), with nine in ten within about 6 and 4%, but one soft polar mode was 30% too low."}, "notes": ["The force constants are from frozen waves at 8 distinct wavevectors, on a superlattice that is at least 9 Å across.", "The LO–TO splitting is from Born charges and ε∞ found by perturbation theory with r²SCAN.", "The sums over the modes are given whether or not the crystal survives to each temperature, and leave out anharmonicity and thermal expansion.", "The low modes, which move whole molecules or free atoms against one another, weren't tested against measurement.", "An instability between the calculated wavevectors could be missed, as could a weak one to a uniform strain.", "The Debye temperature is that of a Debye spectrum with the same mean frequency, and can lie far from the usual one, which rests on the sound waves.", "The dispersion's lines are in the reciprocal axes of the conventional cell, and run from Γ up to the wave that doubles the primitive cell. A point with * is interpolated, which is least sure for the lowest branches, and can make a real mode imaginary. At ζ = 0 the longitudinal modes have their shift for that direction. On a superlattice under 10 Å across, a low mode with * can be off by half or more, as one was in our test of HfVGe.", "Wavevectors q are in the reciprocal axes of the conventional cell.", "The remaining notes are on the crystal's structure and ground state.", "In a crystal of molecules, the gap in r²SCAN+rVV10 was typically 35 to 45% narrower than by G₀W₀ in our tests."], "caution": "Some of these results are doubtful; see the notes after them.", "values": {"has_imaginary_modes": false, "highest_frequency_cm-1": 3210, "optical_frequencies_at_gamma_cm-1": [36, 50, 51, 55, 59, 61, 77, 81, 82, 92, 101, 146, 147, 158, 162, 164, 168, 176, 187, 209, 213, 257, 258, 262, 266, 343, 350, 359, 360, 398, 398, 488, 490, 517, 520, 590, 592, 619, 621, 652, 653, 720, 722, 753, 757, 838, 843, 859, 865, 867, 873, 1070, 1071, 1126, 1131, 1205, 1220, 1226, 1232, 1331, 1331, 1393, 1396, 1439, 1441, 1542, 1544, 1581, 1588, 2290, 2290, 3209, 3210, 3210, 3210], "frequencies_at_zone_boundary_cm-1": {"q = (0, 1/2, 0)": [19, 19, 35, 35, 46, 46, 58, 58, 69, 69, 82, 82, 95, 95, 141, 141, 159, 159, 168, 168, 187, 187, 212, 212, 258, 258, 264, 264, 348, 348, 360, 360, 398, 398, 489, 489, 518, 518, 591, 591, 620, 620, 652, 652, 721, 721, 757, 757, 840, 840, 861, 861, 871, 871, 1070, 1070, 1128, 1128, 1212, 1212, 1230, 1230, 1331, 1331, 1396, 1396, 1440, 1440, 1545, 1545, 1584, 1584, 2290, 2290, 3210, 3210, 3210, 3210], "q = (0, 1/2, 1/2)": [28, 28, 37, 37, 51, 51, 55, 55, 58, 58, 87, 87, 94, 94, 142, 142, 158, 158, 167, 167, 186, 186, 212, 212, 258, 258, 264, 264, 347, 347, 359, 359, 398, 398, 489, 489, 519, 519, 592, 592, 620, 620, 653, 653, 721, 721, 756, 756, 840, 840, 861, 861, 872, 872, 1070, 1070, 1129, 1129, 1212, 1212, 1230, 1230, 1331, 1331, 1396, 1396, 1440, 1440, 1544, 1544, 1585, 1585, 2291, 2291, 3209, 3209, 3210, 3210], "q = (1/2, 0, 0)": [29, 34, 42, 50, 52, 54, 61, 63, 67, 78, 83, 93, 106, 108, 141, 145, 148, 148, 166, 168, 178, 186, 204, 211, 253, 253, 262, 265, 344, 348, 357, 358, 398, 398, 488, 490, 516, 518, 590, 594, 619, 621, 651, 657, 721, 723, 756, 756, 837, 839, 854, 863, 870, 879, 1069, 1072, 1129, 1136, 1207, 1218, 1228, 1232, 1330, 1331, 1392, 1398, 1439, 1441, 1541, 1543, 1584, 1586, 2291, 2291, 3210, 3210, 3210, 3210], "q = (0, 0, 1/2)": [32, 33, 37, 38, 42, 44, 48, 49, 67, 71, 72, 85, 92, 102, 145, 149, 154, 163, 164, 168, 178, 186, 209, 214, 256, 258, 265, 265, 345, 349, 359, 359, 395, 400, 488, 490, 517, 520, 591, 592, 619, 622, 653, 654, 720, 722, 753, 758, 838, 843, 859, 867, 868, 874, 1070, 1071, 1127, 1133, 1205, 1219, 1225, 1232, 1331, 1331, 1394, 1395, 1440, 1440, 1543, 1544, 1581, 1592, 2291, 2292, 3209, 3210, 3210, 3210], "q = (1/2, 1/2, 1/2)": [33, 33, 49, 49, 50, 50, 61, 61, 75, 75, 91, 91, 106, 106, 141, 141, 143, 143, 168, 168, 185, 185, 208, 208, 253, 253, 262, 262, 346, 346, 359, 359, 398, 398, 489, 489, 518, 518, 592, 592, 620, 620, 654, 654, 722, 722, 757, 757, 838, 838, 857, 857, 875, 875, 1070, 1070, 1131, 1131, 1212, 1212, 1231, 1231, 1330, 1330, 1396, 1396, 1440, 1440, 1542, 1542, 1584, 1584, 2291, 2291, 3209, 3209, 3210, 3210], "q = (1/2, 0, 1/2)": [38, 41, 43, 48, 51, 54, 54, 58, 73, 77, 89, 91, 104, 105, 142, 143, 148, 148, 166, 167, 177, 186, 204, 211, 249, 255, 260, 266, 345, 347, 359, 359, 394, 401, 488, 491, 515, 519, 590, 594, 619, 621, 652, 656, 721, 723, 753, 759, 838, 839, 855, 863, 869, 879, 1071, 1071, 1128, 1136, 1206, 1218, 1227, 1233, 1330, 1331, 1392, 1399, 1440, 1441, 1542, 1542, 1584, 1585, 2291, 2291, 3210, 3210, 3210, 3210], "q = (1/2, 1/2, 0)": [39, 39, 48, 48, 53, 53, 58, 58, 70, 70, 92, 92, 108, 108, 141, 141, 142, 142, 169, 169, 185, 185, 207, 207, 254, 254, 263, 263, 346, 346, 358, 358, 398, 398, 489, 489, 518, 518, 592, 592, 620, 620, 654, 654, 722, 722, 757, 757, 838, 838, 857, 857, 876, 876, 1070, 1070, 1132, 1132, 1213, 1213, 1231, 1231, 1330, 1330, 1396, 1396, 1440, 1440, 1542, 1542, 1584, 1584, 2291, 2291, 3209, 3209, 3210, 3210]}, "dispersion_cm-1": {"(ζ, 0, 0)": {"ζ = 0": [0, 0, 0, 36, 50, 51, 55, 59, 61, 77, 81, 82, 91, 101, 146, 147, 158, 162, 164, 168, 176, 187, 209, 213, 257, 258, 262, 266, 343, 350, 359, 360, 398, 398, 488, 490, 517, 520, 590, 593, 619, 621, 653, 653, 720, 722, 753, 757, 838, 845, 859, 867, 867, 873, 1069, 1072, 1127, 1131, 1205, 1220, 1225, 1232, 1331, 1331, 1393, 1396, 1440, 1441, 1542, 1544, 1581, 1593, 2290, 2292, 3209, 3210, 3210, 3210], "ζ = 1/4*": [29, 32, 39, 44, 46, 54, 54, 61, 63, 76, 78, 92, 98, 104, 146, 149, 151, 156, 164, 169, 176, 186, 206, 213, 254, 257, 263, 267, 344, 349, 355, 356, 395, 401, 488, 490, 516, 519, 590, 594, 619, 622, 653, 656, 721, 722, 755, 756, 837, 842, 856, 864, 868, 877, 1070, 1071, 1127, 1135, 1206, 1219, 1226, 1233, 1330, 1331, 1393, 1397, 1440, 1441, 1542, 1543, 1582, 1590, 2291, 2291, 3209, 3210, 3210, 3210], "ζ = 1/2": [29, 34, 42, 50, 52, 54, 61, 63, 67, 78, 83, 93, 106, 108, 141, 145, 148, 148, 166, 168, 178, 186, 204, 211, 253, 253, 262, 265, 344, 348, 357, 358, 398, 398, 488, 490, 516, 518, 590, 594, 619, 621, 651, 657, 721, 723, 756, 756, 837, 839, 854, 863, 870, 879, 1069, 1072, 1129, 1136, 1207, 1218, 1228, 1232, 1330, 1331, 1392, 1398, 1439, 1441, 1541, 1543, 1584, 1586, 2291, 2291, 3210, 3210, 3210, 3210]}, "(0, ζ, 0)": {"ζ = 0": [0, 0, 0, 36, 51, 51, 55, 59, 61, 77, 81, 82, 91, 101, 146, 147, 158, 162, 164, 168, 176, 193, 209, 213, 257, 258, 262, 266, 345, 350, 359, 360, 398, 398, 488, 490, 517, 520, 590, 592, 619, 621, 652, 653, 720, 722, 757, 757, 838, 843, 859, 865, 867, 873, 1069, 1071, 1126, 1131, 1206, 1220, 1225, 1232, 1331, 1331, 1396, 1396, 1439, 1441, 1544, 1547, 1581, 1588, 2290, 2290, 3210, 3210, 3210, 3210], "ζ = 1/4*": [9, 20, 23, 30, 50, 50, 58, 60, 61, 75, 81, 82, 92, 99, 143, 144, 158, 161, 166, 168, 180, 192, 210, 213, 257, 258, 262, 265, 346, 350, 359, 360, 398, 398, 489, 489, 517, 519, 591, 592, 620, 621, 652, 653, 720, 721, 757, 757, 839, 842, 859, 863, 869, 873, 1069, 1071, 1127, 1130, 1208, 1217, 1228, 1232, 1331, 1331, 1396, 1397, 1439, 1440, 1544, 1547, 1582, 1587, 2290, 2290, 3210, 3210, 3210, 3210], "ζ = 1/2": [19, 19, 35, 35, 46, 46, 58, 58, 69, 69, 82, 82, 95, 95, 141, 141, 159, 159, 168, 168, 187, 187, 212, 212, 258, 258, 264, 264, 348, 348, 360, 360, 398, 398, 489, 489, 518, 518, 591, 591, 620, 620, 652, 652, 721, 721, 757, 757, 840, 840, 861, 861, 871, 871, 1070, 1070, 1128, 1128, 1212, 1212, 1230, 1230, 1331, 1331, 1396, 1396, 1440, 1440, 1545, 1545, 1584, 1584, 2290, 2290, 3210, 3210, 3210, 3210]}, "(0, 0, ζ)": {"ζ = 0": [0, 0, 0, 36, 50, 51, 55, 59, 61, 77, 81, 82, 91, 102, 146, 147, 158, 162, 164, 168, 176, 187, 209, 213, 257, 258, 262, 266, 343, 350, 359, 360, 398, 398, 488, 490, 517, 520, 590, 592, 619, 621, 653, 653, 720, 722, 753, 757, 838, 844, 859, 867, 867, 873, 1069, 1072, 1127, 1131, 1205, 1220, 1226, 1232, 1331, 1331, 1393, 1396, 1440, 1441, 1542, 1544, 1581, 1592, 2290, 2292, 3209, 3210, 3210, 3210], "ζ = 1/4*": [18, 19, 25, 37, 46, 50, 51, 57, 63, 73, 75, 87, 91, 102, 145, 148, 156, 163, 163, 168, 177, 186, 209, 214, 257, 258, 263, 266, 344, 350, 359, 360, 396, 400, 488, 490, 517, 520, 591, 592, 619, 621, 653, 654, 720, 722, 753, 757, 838, 843, 859, 867, 867, 874, 1070, 1071, 1127, 1132, 1205, 1220, 1225, 1232, 1331, 1331, 1393, 1395, 1440, 1440, 1543, 1544, 1581, 1592, 2291, 2292, 3209, 3210, 3210, 3210], "ζ = 1/2": [32, 33, 37, 38, 42, 44, 48, 49, 67, 71, 72, 85, 92, 102, 145, 149, 154, 163, 164, 168, 178, 186, 209, 214, 256, 258, 265, 265, 345, 349, 359, 359, 395, 400, 488, 490, 517, 520, 591, 592, 619, 622, 653, 654, 720, 722, 753, 758, 838, 843, 859, 867, 868, 874, 1070, 1071, 1127, 1133, 1205, 1219, 1225, 1232, 1331, 1331, 1394, 1395, 1440, 1440, 1543, 1544, 1581, 1592, 2291, 2292, 3209, 3210, 3210, 3210]}}, "density_of_states": {"bin_width_cm-1": 200, "percent_of_modes": [28, 15, 8, 10, 8, 5, 10, 8, 0, 0, 0, 3, 0, 0, 0, 0, 5]}, "mean_frequency_cm-1": 782, "mean_frequency_by_element_cm-1": {"C": 840, "H": 1648, "N": 523, "Br": 125, "Cl": 212}, "debye_temperature_of_the_mean_frequency_K": 1499, "widest_gap_cm-1": 917, "branch_groups": [{"branches": 14, "range_cm-1": [0, 108], "kinetic_energy_percent": {"Br": 53, "C": 18, "Cl": 16, "N": 12}}, {"branches": 8, "range_cm-1": [141, 193], "kinetic_energy_percent": {"Br": 29, "C": 25, "N": 23, "Cl": 23}}, {"branches": 2, "range_cm-1": [204, 214], "kinetic_energy_percent": {"C": 78, "H": 15}}, {"branches": 4, "range_cm-1": [249, 267], "kinetic_energy_percent": {"C": 47, "Br": 34}}, {"branches": 4, "range_cm-1": [343, 360], "kinetic_energy_percent": {"C": 48, "Cl": 27, "Br": 13, "N": 11}}, {"branches": 2, "range_cm-1": [394, 401], "kinetic_energy_percent": {"C": 78}}, {"branches": 2, "range_cm-1": [488, 491], "kinetic_energy_percent": {"C": 92}}, {"branches": 2, "range_cm-1": [515, 520], "kinetic_energy_percent": {"C": 88, "H": 12}}, {"branches": 2, "range_cm-1": [590, 595], "kinetic_energy_percent": {"C": 81, "H": 17}}, {"branches": 2, "range_cm-1": [619, 622], "kinetic_energy_percent": {"C": 92}}, {"branches": 2, "range_cm-1": [651, 657], "kinetic_energy_percent": {"C": 64, "N": 19, "Cl": 13}}, {"branches": 2, "range_cm-1": [720, 723], "kinetic_energy_percent": {"C": 90}}, {"branches": 2, "range_cm-1": [753, 759], "kinetic_energy_percent": {"C": 94}}, {"branches": 2, "range_cm-1": [836, 845], "kinetic_energy_percent": {"C": 87}}, {"branches": 4, "range_cm-1": [854, 879], "kinetic_energy_percent": {"H": 69, "C": 31}}, {"branches": 2, "range_cm-1": [1069, 1072], "kinetic_energy_percent": {"C": 72, "H": 26}}, {"branches": 2, "range_cm-1": [1126, 1136], "kinetic_energy_percent": {"C": 81, "H": 17}}, {"branches": 4, "range_cm-1": [1205, 1233], "kinetic_energy_percent": {"C": 53, "H": 43}}, {"branches": 2, "range_cm-1": [1330, 1332], "kinetic_energy_percent": {"C": 96}}, {"branches": 2, "range_cm-1": [1392, 1399], "kinetic_energy_percent": {"C": 76, "H": 23}}, {"branches": 2, "range_cm-1": [1439, 1441], "kinetic_energy_percent": {"C": 73, "H": 25}}, {"branches": 2, "range_cm-1": [1541, 1547], "kinetic_energy_percent": {"C": 97}}, {"branches": 2, "range_cm-1": [1581, 1594], "kinetic_energy_percent": {"C": 94}}, {"branches": 2, "range_cm-1": [2290, 2292], "kinetic_energy_percent": {"C": 63, "N": 37}}, {"branches": 4, "range_cm-1": [3209, 3210], "kinetic_energy_percent": {"H": 92}}], "zero_point_energy_meV_per_atom": 145.4, "vibrational_free_energy_meV_per_atom": {"50 K": 145, "100 K": 142, "200 K": 132, "298 K": 116, "600 K": 43, "1000 K": -98}, "vibrational_entropy_J_per_K_mol_atoms": {"50 K": 3.0, "100 K": 6.8, "200 K": 12.8, "298 K": 17.5, "600 K": 28.7, "1000 K": 38.9}, "isochoric_heat_capacity_J_per_K_mol_atoms": {"50 K": 4.1, "100 K": 6.9, "200 K": 10.6, "298 K": 13.3, "600 K": 18.5, "1000 K": 21.5}, "isochoric_specific_heat_at_298_K_J_per_g_K": 0.585, "mean_on_site_force_constant_N_per_m": {"C": 731, "H": 230, "N": 639, "Br": 143, "Cl": 163}, "rms_displacement_along_one_axis_at_298_K_Å": {"C": 0.156, "H": 0.213, "N": 0.198, "Br": 0.177, "Cl": 0.174}, "rms_displacement_along_one_axis_at_0_K_Å": {"C": 0.064, "H": 0.136, "N": 0.085, "Br": 0.056, "Cl": 0.065}, "rms_displacement_by_axis_at_298_K_Å": {"C": {"a": 0.157, "b": 0.154, "c": 0.16}, "H": {"a": 0.226, "b": 0.18, "c": 0.234}, "N": {"a": 0.212, "b": 0.183, "c": 0.206}, "Br": {"a": 0.194, "b": 0.153, "c": 0.184}, "Cl": {"a": 0.16, "b": 0.192, "c": 0.174}}}, "structure": {"cell": {"a": 4.717, "b": 10.022, "c": 8.5, "beta": 93.31}, "sites": [["C", "2e", 0.1129, 0.25, 0.3016], ["C", "2e", 0.3358, 0.25, 0.4206], ["C", "2e", 0.6726, 0.25, 0.0703], ["C", "4f", 0.0015, 0.1296, 0.24], ["C", "4f", 0.2186, 0.6286, 0.8749], ["H", "4f", 0.3016, 0.535, 0.921], ["N", "2e", 0.5181, 0.25, 0.5177], ["Br", "4f", 0.1633, 0.533, 0.3101], ["Cl", "2e", 0.3977, 0.25, 0.9274]], "relaxed_in": "r²SCAN+rVV10", "starting_structure": "a measured one from the Crystallography Open Database"}, "ground_state": {"method": "r²SCAN+rVV10", "program": "dft", "energy_above_hull_meV_per_atom": 309, "magnetic_order": "none"}, "notes_on_the_results": {"notes": ["The optical frequencies at Γ are without the shift of the longitudinal modes, which takes none above the highest.", "The zone's boundary is listed only where a wave doubles the cell. The softest mode there has 61% of its kinetic energy on Br and 24% on C.", "The displacements are rough, since they rest on long waves that slide layers, chains or molecules past one another."]}, "run_times": {"this_property": ["r²SCAN+rVV10 single point, 195 runs: from 7 s (26 atoms, 48 k-points) to 48 s (52 atoms, 24 k-points) on 16 vCPUs, summing to 72 min.", "r²SCAN DFPT permittivity and Born charges with their ground state (26 atoms, 36 k-points, further k-points of its own for the field's response): 29 s on 16 vCPUs (Intel Xeon).", "phonopy, phonon spectrum and thermal properties from given force constants (26 atoms): 24 s on 4 vCPUs (Intel Xeon).", "phonopy, phonon density of states from given force constants (26 atoms): 7 s on 4 vCPUs (Intel Xeon).", "phonopy, phonon dispersion from given force constants (26 atoms): 3 s on 4 vCPUs (Intel Xeon).", "Together these used 19 vCPU-hours."]}}